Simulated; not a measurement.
{"formula": "NdMnSbO", "space_group": "P4/nmm", "property": "relaxed structure and formation energy", "method": {"name": "r²SCAN", "program": "our DFT code", "known_error": "On compounds of trivalent lanthanides with 4f in the core in our tests, it missed measured volumes by 1.5% and five formation enthalpies by 0.1 eV per atom on average. Its competing phases and elements may have used any of our builds. Put on one zero, their energies agreed within 0.13 meV per atom in nine of ten, but about one magnetic run in fifty ended in another state."}, "notes": ["A learned potential took the relaxation's first steps, and DFT finished it. No distortion of lower symmetry was looked for, except any that an order of spins or orbitals brings, so the crystal may be unstable against one.", "The values with spin–orbit coupling rest on a further run, with no atom moved and the spins started along c. All the others leave it out.", "The hull is built from a list of measured and predicted phases of these elements, in the same method. Most of those were relaxed by a learned potential and then loosely by DFT, which in a few left the potential's cell as it was.", "Our list of phases has no other structure of this formula, so none was compared.", "Nd is calculated as trivalent, with its 4f electrons held in the core, so their moment and levels are left out. Its PAW file is pslibrary's, regenerated with an added f projector that was set by agreement with VASP.", "Holding 4f in the core leaves false steps in formation energy from one lanthanide to the next. In our tests against measurement, and relative to La₂O₃, the sesquioxides in plain r²SCAN are bound too weakly by 0.4 eV for each Pr, 0.25 for Nd and 0.1 for Sm, and too strongly by up to 0.1 for Tb to Er and 0.2 for Tm. Gd's and Lu's, with 4f in the valence, are 0.15 and 0.2 too weak on that scale. The steps are smaller in alloys. The energy above the hull mostly cancels these steps. A frozen 4f shell overstates the lanthanides' contraction. In our r²SCAN tests against measured cells, insulators' volumes were typically 2% too large with Pr or Nd and 1 to 2% too small with Dy to Tm, against 0.5% too large with Y, La or Lu.", "Its values with spin–orbit coupling are our DFT code's without it, plus the changes that VASP finds in r²SCAN, since our DFT code can't add it with our PAW files that hold 4f electrons in the core.", "r²SCAN can choose the wrong magnetic order, or give one to a crystal that really has none."], "caution": "Some of these results are doubtful; see the notes after them.", "values": {"formation_energy_eV_per_atom": -1.929, "energy_above_hull_meV_per_atom": 0, "band_gap_eV": 0.61, "gap_is_direct": false, "least_direct_gap_eV": 1.07, "density_g_per_cm3": 6.68, "volume_Å3_per_atom": 20.93, "magnetic_order_without_4f_moments": "antiferromagnetic", "kind_of_order_is_decided_in_this_method": true, "net_moment_without_4f_moments_μB_per_formula_unit": 0.0, "formation_energy_with_spin_orbit_eV_per_atom": -1.923, "band_gap_with_spin_orbit_eV": 0.52, "dimensions_of_bonding": 3, "is_polar": false, "nearest_neighbours_Å": {"Nd–O": 2.37, "Mn–Sb": 2.72}, "neighbours": {"Nd": "4 O at 2.37 Å, 4 Sb at 3.53 Å and 4 Nd at 3.70 Å [1 more Sb at 4.16 Å]", "Mn": "4 Sb at 2.72 Å and 4 Mn at 2.96 Å", "Sb": "4 Mn at 2.72 Å and 4 Nd at 3.53 Å [1 more Nd at 4.16 Å]", "O": "4 Nd at 2.37 Å [ONd₄ tetrahedron, angles 103 to 124°]"}, "lowest_mixture_of_other_formulas": [{"formula": "Nd2SbO2", "space_group": "I4/mmm", "share_of_atoms": 0.625, "formation_energy_eV_per_atom": -2.849, "structure_is_from": "the Materials Project"}, {"formula": "Mn2Sb", "space_group": "P4/nmm", "share_of_atoms": 0.375, "formation_energy_eV_per_atom": -0.169, "structure_is_from": "the Materials Project"}], "energy_above_that_mixture_meV_per_atom": -85}, "structure": {"origin_choice": 2, "cell": {"a": 4.184, "c": 9.563}, "sites": [["Nd", "2c", 0.25, 0.25, 0.3837], ["Mn", "2a", 0.75, 0.25, 0], ["Sb", "2c", 0.25, 0.25, 0.8185], ["O", "2b", 0.75, 0.25, 0.5]], "relaxed_in": "r²SCAN", "before_relaxation": {"source": "a calculated one from the Materials Project", "space_group": "P4/nmm", "origin_choice": 2, "cell": {"a": 4.26, "c": 9.721}, "sites": [["Nd", "2c", 0.25, 0.25, 0.3883], ["Mn", "2a", 0.75, 0.25, 0], ["Sb", "2c", 0.25, 0.25, 0.8083], ["O", "2b", 0.75, 0.25, 0.5]]}}, "measured": ["The measured hyperfine field of its Sb atoms is about 8 T, a transferred field at the ¹²¹Sb nucleus, at 4.2 K, by Mössbauer spectroscopy, on a powder (Schellenberg et al., arXiv:0804.1855, 2008)."], "notes_on_the_results": {"notes": ["Through its 4 O, Nd shares edges with 4 Nd, and corners with 4 Nd (Nd–O–Nd 124°). That count leaves out Mn and Sb.", "The formation energy is relative to double hcp Nd, antiferromagnetic δ-Mn (lower in r²SCAN than its usual form), rhombohedral Sb and O₂ molecules.", "The band gap is indirect, from Γ to M. The least direct gap lies at a point near k = (0, 0, 0.14). Here k is in the reciprocal axes of the conventional cell.", "In VASP's r²SCAN, the gap with spin–orbit coupling is 0.52 eV, against 0.61 eV without it.", "Without a U, the gap in r²SCAN of a compound with moments on an open d shell can be several times too narrow."]}, "run_times": {"relaxation_and_ground_state": ["Our DFT code, r²SCAN single point, 7 runs (spin-polarised): from 15 s (8 atoms, 64 k-points) to 45 s (8 atoms, 576 k-points) on 4 vCPUs (Intel Xeon), summing to 3.0 min.", "Our DFT code, r²SCAN single point, 5 runs (spin-polarised, light settings): from 11 s (16 atoms, 128 k-points) to 29 s (32 atoms, 64 k-points) on 16 vCPUs (Intel Xeon), summing to 79 s.", "Our DFT code, r²SCAN relaxation (8 atoms, 216 k-points, spin-polarised, 6 steps): 10 s on 16 vCPUs (Intel Xeon).", "Our DFT code, r²SCAN relaxation (8 atoms, 100 k-points, spin-polarised, 5 steps): 14 s on 4 vCPUs (Intel Xeon).", "Our DFT code, r²SCAN single point with band energies (8 atoms, 256 k-points, bands at 91 k-points, spin-polarised): 12 s on 16 vCPUs (Intel Xeon).", "Our DFT code, r²SCAN single point with band energies, 2 runs (8 atoms, 256 k-points, spin-polarised): 34 s (bands at 6 k-points) and 91 s (bands at 18 k-points) on 4 vCPUs (Intel Xeon)."]}}